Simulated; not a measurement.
{"formula": "HgP2", "space_group": "Pna2_1", "property": "doping limits", "method": {"name": "r²SCAN supercells of the charged native defects, at one k-point, corrected for their size, and set against HSE06's band edges", "program": "VASP 6.6.1, with our DFT code for the band edges and the permittivity, and pydefect 0.10.1 for the correction", "known_error": "Where two crystals' limits differed by 0.75 eV or more, the one with the lower value had reached the higher measured carrier density in 26 of 26 p-type pairs, mostly against three oxides, and 36 of 47 n-type ones, and in wide gaps the limits can be too hopeful by 0.7 eV or more."}, "notes": ["The limits are from vacancies of Hg and P; interstitial Hg and P; the antisites Hg on P and P on Hg. Net charges are in brackets, with any spin. The elements' usual charges are no guide here, so each is taken with its electrons paired at growing charges of both signs, up to one that is too great for it, and beyond 4 only as far as its ions' full charges lead. Unpaired electrons are tried where one of those states has a level for them. A listed state needn't be the defect's stable one anywhere in the gap, and at a high charge may include carriers that the host traps beside it. A defect that rebuilds its bonds in a way that wasn't calculated may cost less, which would make a limit too hopeful. The supercell has 48 atoms, and its images lie 10.9 Å apart. There, at one mean-value k-point, away from Γ, VASP relaxed 92 defect structures with PBEsol, and then, with r²SCAN, each defect's best at each charge that it held. A relaxation stops, often at its first step in the second functional, once it is predicted to gain under 4 meV more in the first or 8 meV in the second, and that gain is counted. One that runs out of steps may have up to 50 meV left. The size correction (after Kumagai and Oba) uses a static permittivity of 14.2 to 16.3 by axis.", "A limit is the Fermi level at which the first of these native defects costs nothing, and says nothing of whether a dopant dissolves or is shallow.", "The remaining notes are on the crystal's structure and ground state.", "The gap in r²SCAN is typically 20 to 30% too narrow, by our tests."], "structure": {"cell": {"a": 9.863, "b": 5.447, "c": 5.154}, "sites": [["Hg", "4a", 0.1582, 0.1092, 0], ["P", "4a", 0.0082, 0.7289, 0.1547], ["P", "4a", 0.1195, 0.437, 0.3492]], "relaxed_in": "r²SCAN", "starting_structure": "a calculated one from the Open Quantum Materials Database"}, "values": {"host_band_gap_eV": 1.92, "p_type_limit_above_valence_band_eV": -0.23, "n_type_limit_below_conduction_band_eV": 0.48, "growth_for_these_limits": "the best for each doping"}, "ground_state": {"method": "r²SCAN", "program": "our DFT code", "energy_above_hull_meV_per_atom": 0, "magnetic_order": "none"}, "notes_on_the_results": {"notes": ["Aligned by the mean electrostatic potential, HSE06's valence-band top lies 0.25 eV below r²SCAN's, and its conduction-band bottom 0.20 eV above r²SCAN's, whose gap is 1.46 eV with the supercell's settings. These values leave out spin–orbit coupling, which widens the ground state's gap by 0.02 eV. The chemical potentials are bounded by the crystal's competing phases, calculated in our DFT code with r²SCAN at 0 K. Any lower form of its own formula is ignored.", "p-type limit: −0.23 eV, counted from the valence-band top into the gap, and so inside the band. Only with the Fermi level there would interstitial Hg (2+) cost nothing. By HSE06's edges that is too near the edge to tell whether p-type doping is hindered. This is in the growth that favours p-type doping most, with chemical potentials, counted from the elements at 0 K, of −0.03 eV for Hg and 0.00 eV for P, in equilibrium with elemental P.", "In that growth, with the Fermi level at the valence-band top, the formation energies, in the order in which the donors would pin it, are 0.46 eV for interstitial Hg (2+), 0.59 eV for P on Hg (2+, spin 1/2), 1.00 eV for interstitial P (3+), 1.01 eV for P on Hg (3+), 1.87 eV for the P vacancy (3+), 1.50 eV for the P vacancy (2+, spin 1/2), 1.59 eV for interstitial P (2+, spin 1/2), 0.93 eV for Hg on P (+), 0.96 eV for P on Hg (+), 1.14 eV for the P vacancy (+), 1.30 eV for interstitial P (+), 1.35 eV for interstitial Hg (+, spin 1/2) and 2.53 eV for the Hg vacancy (+, spin 1/2). Where a defect costs more at a greater charge, by these energies it never takes that charge with the Fermi level in the gap. Interstitial Hg (2+) has 3 P at 2.53 to 2.73 Å and 1 Hg at 2.85 Å, and 2 Hg atoms have moved 0.7 to 0.8 Å away from it.", "n-type limit: 0.48 eV, counted from the conduction-band bottom into the gap. With the Fermi level there, the Hg vacancy (2−) costs nothing. This is in the growth that favours n-type doping most, with chemical potentials, counted from the elements at 0 K, of 0.00 eV for Hg and −0.01 eV for P, in equilibrium with elemental Hg.", "In that growth, with the Fermi level at the conduction-band bottom, the formation energies, in the order in which the acceptors would pin it, are −0.95 eV for the Hg vacancy (2−), −0.19 eV for the P vacancy (3−), 0.29 eV for the P vacancy (2−, spin 1/2), 0.68 eV for Hg on P (3−), 1.26 eV for P on Hg (3−), 1.81 eV for interstitial Hg (4−), 1.07 eV for Hg on P (2−, spin 1/2), 0.68 eV for the P vacancy (−), 1.46 eV for interstitial Hg (2−), 0.80 eV for P on Hg (−), 2.57 eV for interstitial P (3−), 1.07 eV for Hg on P (−), 2.27 eV for interstitial P (2−, spin 1/2) and 1.47 eV for interstitial P (−). Where a defect costs more at a greater charge, by these energies it never takes that charge with the Fermi level in the gap. Around the Hg vacancy (2−), its 4 nearest P (at first 2.51 to 2.67 Å away) move about 0.15 Å inwards.", "The Hg vacancy (2+), interstitial Hg (4+), interstitial Hg (3+), Hg on P (3+), Hg on P (5+), Hg on P (2+) and Hg on P (4+) are left out, since each doesn't hold that charge here, and takes electrons from the valence band or from distant atoms. The Hg vacancy (4−), the Hg vacancy (3−), interstitial Hg (−), interstitial Hg (3−), P on Hg (5−), P on Hg (2−) and P on Hg (4−) are left out, since each doesn't hold that charge here, and gives electrons to the conduction band or to distant atoms. Whether a defect holds a charge was tested only in PBEsol or r²SCAN, so a state that is left out might be held with the Fermi level between r²SCAN's band edge and HSE06's. The p-type limit lies beyond r²SCAN's own band edge, so such a state could pin the Fermi level sooner. A hole or an electron in a wide orbital that is made of a band's own states is taken to move with that band's edge from r²SCAN to HSE06. The formation energies above include that change, which is 0.76 eV for the Hg vacancy (+, spin 1/2), 0.50 eV for the P vacancy (3+), 0.25 eV for the P vacancy (2+, spin 1/2), 0.50 eV for P on Hg (3+), 0.41 eV for interstitial P (3−), 0.20 eV for interstitial P (2−, spin 1/2) and 0.20 eV for Hg on P (2−, spin 1/2)."]}, "run_times": {"this_property": ["Our DFT code, r²SCAN single point (12 atoms, 36 k-points): 10 s on 4 vCPUs (AMD EPYC).", "Our DFT code, HSE06 single point with band energies (12 atoms, 64 k-points, bands at 4 k-points): 1.9 min on 16 vCPUs (AMD EPYC).", "Our DFT code, r²SCAN single point with band energies (12 atoms, 64 k-points, bands at 4 k-points): 13 s on 4 vCPUs (AMD EPYC).", "Our DFT code, r²SCAN DFPT Γ-point phonons, permittivity and Born charges with their ground state (12 atoms, 72 k-points, 196-point k-mesh for the density and further k-points of its own for the field's response): 87 s on 16 vCPUs (AMD EPYC).", "pydefect, finite-size charge corrections, 120 runs: 1 to 4 s each on 4 vCPUs, summing to 5.2 min.", "Its runs, timed or not, include those on the perfect crystal, and any on an element, but not those behind its hull of competing phases."]}}